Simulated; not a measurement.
{"formula": "LaAgSnTe3", "space_group": "P2_1/m", "property": "Mössbauer parameters", "of": {"nucleus": "119Sn"}, "method": {"name": "r²SCAN+rVV10", "program": "dft", "known_error": "In our tests its isomer shifts missed 27 measured ones by 0.12 mm/s on average, and its splittings were typically a quarter off, and too large for tin(II)."}, "notes": ["The parameters are for atoms at rest. Velocities are for the γ ray of 23.87 keV. The splitting has the sign of eQVzz, for the excited level's tabulated quadrupole moment Q of −132 mb (Stone, IAEA, INDC(NDS)-0833, 2021).", "The isomer shift is against CaSnO₃ or SnO₂, from the density at the nucleus by a straight line that is fitted to the measured shifts of 27 sites. How well it ranks similar crystals hasn't been tested.", "Spin–orbit coupling is left out, which can move the gradients at and beside Sn and Te. In our tests it moved some heavy elements' by next to nothing, and Bi's in Bi₂Se₃ by over half.", "The remaining notes are on the crystal's structure and ground state.", "r²SCAN+rVV10 puts Cu's and Ag's filled d levels too high, so such a compound's gap is typically 0.6 to 1.1 eV too narrow, and can close."], "values": {"sites": {"Sn": {"isomer_shift_mm_per_s": 3.7, "quadrupole_splitting_mm_per_s": 0.5, "Vzz_1e21_V_per_m2": -5.9, "asymmetry": 0.33, "Vzz_axis": "towards a neighbouring Te"}}}, "structure": {"cell": {"a": 9.117, "b": 4.36, "c": 9.734, "beta": 102.48}, "sites": [["Ag", "2e", 0.0784, 0.25, 0.0772], ["La", "2e", 0.1764, 0.25, 0.7387], ["Sn", "2e", 0.6628, 0.25, 0.6546], ["Te", "2e", 0.0931, 0.25, 0.3746], ["Te", "2e", 0.5832, 0.25, 0.3354], ["Te", "2e", 0.7512, 0.25, 0.0018]], "relaxed_in": "r²SCAN+rVV10", "starting_structure": "a calculated one from the Alexandria database"}, "ground_state": {"method": "r²SCAN+rVV10", "program": "dft", "energy_above_hull_meV_per_atom": 41, "magnetic_order": "none"}, "notes_on_the_results": {"notes": ["By Löwdin's projections, Sn's valence shell holds 1.91 s and 1.88 p electrons, of which the p orbital along the axis of Vzz holds 0.67 electrons, and the two across it 0.61 each on average. These counts move charge from anions to cations, so they compare only between sites with like neighbours, and to about 0.03 electron. In our tests an imbalance of under 0.2 electron followed the gradient poorly. In a few test crystals an s electron was worth about +3.6 mm/s of shift, and a p electron −0.4."]}, "run_times": {"this_property": ["r²SCAN+rVV10 single point with electric field gradients (12 atoms, 100 k-points): 21 s on 16 vCPUs (AMD EPYC).", "r²SCAN+rVV10 single point (12 atoms, 100 k-points): 19 s on 16 vCPUs (AMD EPYC).", "Together these used 11 vCPU-minutes."]}}